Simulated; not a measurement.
{"formula": "HoCo2Si2", "space_group": "I4/mmm", "property": "a calculation that gave no result", "of": {"calculation": "a search for hops in a learned potential", "settings": {"ion": "Co", "by": "vacancy"}}, "method": {"name": "a search for hops in a learned potential, for the crystal as relaxed in r²SCAN", "program": "UPET 0.3.1, and our DFT code"}, "notes": ["The remaining notes are on the crystal's structure and ground state.", "Ho is calculated as trivalent, with its 4f electrons held in the core, so their moment and levels are left out. Its PAW file is pslibrary's, regenerated with an added f projector that was set by agreement with VASP."], "structure": {"cell": {"a": 3.836, "c": 9.68}, "sites": [["Ho", "2a", 0, 0, 0], ["Co", "4d", 0, 0.5, 0.25], ["Si", "4e", 0, 0, 0.3713]], "relaxed_in": "r²SCAN", "starting_structure": "a calculated one from the Materials Project"}, "ground_state": {"method": "r²SCAN", "program": "our DFT code", "energy_above_hull_meV_per_atom": 0, "magnetic_order_without_4f_moments": "none"}, "notes_on_the_results": {"notes": ["No barrier is given for Co by vacancies, since the lowest path that was found between Co's own sites needs a hop of 2.71 Å, while Si's lie 2.25 Å from them, so that a cycle of jumps through those, which isn't tried, may be lower. So DFT had no sound path to calculate. The search ran in the learned potential PET-OMat, in a supercell of 45 atoms that repeats every 9.5 Å, with the crystal's lattice held. The vacancy and its saddles were then relaxed again in a cell of 270 atoms (16.3 Å), whose energies are given. Energies are counted from the vacancy's lowest form. The lowest hops are one of 2.71 Å along ⟨110⟩, with its saddle at 2.80 eV; one of 3.84 Å along a, at 4.24 eV; one of 4.84 Å along c, at 4.31 eV; one of 6.18 Å along ⟨201⟩, at 4.56 eV; one of 5.55 Å along ⟨111⟩, at 4.67 eV. Of 6 candidate hops, all were followed to a saddle. As the potential relaxes them, without DFT, the hops that it followed to a saddle cross the crystal in the ab plane at 2.80 eV, which fails a check and may be far off. That figure doesn't count as a value. Every barrier, place, length and energy here, but the perfect crystal's, comes from structures that the learned potential relaxed and DFT didn't. Within one search, any second potential only recalculates the energies, with no atom moved, and its figures aren't given here."]}, "run_times": {"this_calculation": ["The learned potential PET-OMat, relaxations and nudged elastic bands for a vacancy's hops, then single points of the smaller cell in MACE-MPA-0 (44 atoms, at least 6 paths, minima and saddles relaxed again with 269 atoms): 32 min on 16 vCPUs (Intel Xeon)."]}}